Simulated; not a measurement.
{"formula": "HfVO4", "space_group": "I4_1md", "property": "magnetic ground state among collinear orders", "method": {"name": "r²SCAN+U (U = 1 eV on V)", "program": "dft", "known_error": "On oxides and halides with a U in our tests, it told rightly whether a magnet has a net moment or is an antiferromagnet in 158 of 184, missed measured ordered moments by 0.3 μB on average, and gave an order to 10 of 11 that really have none. Its competing phases and elements may have used any of our builds. Put on one zero, their energies agreed within 0.13 meV per atom in nine of ten, but about one magnetic run in fifty ended in another state."}, "notes": ["The moments are spins alone, and a site's is that within a sphere whose radius is about 0.4 of its atom's shortest bond.", "A label such as O2 counts that element's sites, in the structure's order.", "The values with spin–orbit coupling rest on a further run, with no atom moved and the spins started along c. All the others leave it out.", "A U can give moments to a compound with one d electron that really has none, as it does the metal SrVO₃, and VO₂, whose ions really pair."], "caution": "Some of these results are doubtful; see the notes after them.", "structure": {"cell": {"a": 6.593, "c": 6.208}, "sites": [["Hf", "4a", 0, 0, 0], ["V", "4a", 0, 0, 0.4952], ["O", "8b", 0, 0.1908, 0.2673], ["O", "8b", 0, 0.2122, 0.7525]], "relaxed_in": "r²SCAN+U (U = 1 eV on V)", "starting_structure": "a calculated one from the Alexandria database"}, "values": {"magnetic_order": "ferromagnetic", "kind_of_order_is_decided_in_this_method": true, "net_moment_μB_per_formula_unit": 1.0, "magnetisation_T": 0.17, "site_moments_μB": {"V": 0.83, "O2": -0.04}, "with_spin_orbit": {"sizes_of_spin_moments_μB": {"V": 0.83}, "net_spin_moment_μB_per_formula_unit": 1.0}, "without_it_on_the_same_k_points": {"sizes_of_spin_moments_μB": {"V": 0.83}, "net_spin_moment_μB_per_formula_unit": 1.0}, "list_of_orders": [{"order": "parallel spins", "energy_meV_per_magnetic_atom": 0}, {"order": "spins opposed in 1/4 of the V–V pairs at 3.64 Å and half at 5.60 Å", "energy_meV_per_magnetic_atom": 1.6}, {"order": "spins opposed in half of the V–V pairs at 3.64 Å and half at 5.60 Å", "energy_meV_per_magnetic_atom": 3.2}, {"order": "spins opposed in half of the V–V pairs at 3.64 Å and all at 5.60 Å", "energy_meV_per_magnetic_atom": 5.4}, {"order": "spins opposed in all of the V–V pairs at 3.64 Å and none at 5.60 Å", "energy_meV_per_magnetic_atom": 10.4}]}, "ground_state": {"method": "r²SCAN+U", "program": "dft", "energy_above_hull_meV_per_atom": 84}, "notes_on_the_results": {"notes": ["By their coarse meshes of k-points, the list's energies can be several meV off.", "Another structure of this formula, one from Alexandria in space group C2/m, lies 36 meV per atom below the crystal.", "This is the lowest state found from seven collinear starts. The list's distances and energies, per V, are from rougher runs with fewer k-points, on the structure relaxed from parallel spins. With the full k-points, and relaxed only where that promised a gain, the best other state lies 1.6 meV per V higher. The list leaves out further states, from +5.9 up.", "The electrons with a U may settle in several states, and this is the lowest that a search found in this cell."]}}